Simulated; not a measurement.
{"formula": "Cu3P4S3Br3", "space_group": "Pnma", "property": "refractive index and optical absorption", "method": {"name": "r²SCAN by independent particles, moved to HSE06's gap, without excitons, local fields, phonons or spin–orbit coupling", "program": "dft", "known_error": "In our tests on 54 crystals with direct gaps over 1.2 eV, it missed the refractive index measured below the gap by 3% on average, while Abbe numbers were about a quarter too high, and absorption near the edge was often only half the measured."}, "notes": ["Local fields, which are strong in a molecule or a molecular ion, would lower the index most along its bonds, and can halve the birefringence.", "The onsets share the error of HSE06's gap. In our tests on 80 compounds of Cu or Ag, HSE06 missed the measured gap by 0.35 eV on average, and was usually too narrow.", "The remaining notes are on the crystal's structure and ground state.", "r²SCAN binds monovalent Cu in halides too weakly against divalent Cu and the metal, by 0.3 to 0.5 eV for each Cu atom in our tests against measurement. So it makes the real CuCl, CuBr and CuI unstable, and halides with less Cu too stable.", "r²SCAN puts Cu's and Ag's filled d levels too high, so such a compound's gap is typically 0.6 to 1.1 eV too narrow, and can close."], "values": {"refractive_index_at_long_wavelengths": 2.33, "electronic_permittivity": 5.43, "refractive_index_at_589_nm": 2.47, "refractive_index_at_589_nm_by_polarisation": {"along a": 2.56, "along b": 2.51, "along c": 2.34}, "birefringence_at_long_wavelengths": 0.174, "birefringence_at_589_nm": 0.22, "abbe_number": null, "onset_of_direct_absorption_at_1_per_μm_eV": 3.06, "onset_above_band_gap_eV": 0.35, "onset_of_direct_absorption_at_10_per_μm_eV": 3.6, "direct_absorption_at_589_nm_per_μm": 0, "efficiency_of_an_ideal_solar_cell_0.5_μm_thick_by_direct_absorption_percent": 4.2}, "structure": {"cell": {"a": 18.899, "b": 9.852, "c": 6.611}, "sites": [["Cu", "4c", 0.1335, 0.25, -0.0224], ["Cu", "8d", 0.1843, 0.0172, 0.4688], ["P", "4c", 0.0232, 0.25, 0.8982], ["P", "4c", 0.3508, 0.25, 0.5622], ["P", "8d", 0.1147, 0.6345, 0.3373], ["S", "4c", 0.4415, 0.25, 0.3818], ["S", "8d", 0.0086, 0.5856, 0.2837], ["Br", "4c", 0.1566, 0.25, 0.3414], ["Br", "8d", 0.1959, 0.0488, 0.836]], "relaxed_in": "r²SCAN", "starting_structure": "a calculated one from the Materials Project"}, "ground_state": {"method": "r²SCAN", "program": "dft", "energy_above_hull_meV_per_atom": 14, "magnetic_order": "none"}, "notes_on_the_results": {"notes": ["Every transition is moved up by 0.97 eV, which makes the least direct gap 2.71 eV, as in HSE06. That is also its band gap.", "The transition across r²SCAN's least direct gap, at Γ, is forbidden or nearly so: its Kane energy 2|p|²/m is under 0.01 eV. The first transition at that point whose mean Kane energy is 1 eV or more lies 1.54 eV higher.", "Direct absorption that is under 1 per μm, but can still matter in a thick piece, begins at the least direct gap of 2.71 eV.", "The polarisations' onsets lie close together: their spread, from where one reaches 1 per μm to where all do, is 0.03 eV.", "Up to 10 eV, the mean ε₂, smoothed by 0.1 eV, has peaks of 5.6 at 4.6 eV, 5.7 at 5.7 eV, 7.1 at 8.2 eV and 6.4 at 9.4 eV.", "The mean index rises by 0.1295 from 656 to 486 nm, for an Abbe number of 11.4, which doesn't count, since the crystal absorbs at or near those wavelengths.", "Sunlight (AM1.5G) offers 3.9 mA/cm² above the band gap of 2.71 eV, of which a film 500 nm thick on a mirror, with no reflection at its front, absorbs 1.9. With only the radiative loss of a perfect absorber with that gap, a film's efficiency would be 4.2%."]}, "run_times": {"this_property": ["HSE06 single point with band energies (52 atoms, 4 k-points, bands at 7 k-points): 88 s on 32 vCPUs (Intel Xeon).", "r²SCAN single point with independent-particle optics (52 atoms, 12 k-points, 6-point k-mesh for the optics, 457 bands, k·p interpolation between the k-points): 64 s on 16 vCPUs (AMD EPYC).", "r²SCAN single point with independent-particle optics (52 atoms, 12 k-points, 1 k-point for the optics, 87 empty bands): 76 s on 16 vCPUs (Intel Xeon).", "Together these used 84 vCPU-minutes."]}}